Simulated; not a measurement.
{"formula": "LiBi3O4Br2", "space_group": "Amm2", "property": "spin–orbit splittings at the band edges", "method": {"name": "r²SCAN with spin–orbit coupling", "program": "dft", "known_error": "In our tests on 11 semiconductors with no atom heavier than tellurium, r²SCAN's split-off energies were typically 5% under the measured ones (in Carrier and Wei, arXiv:cond-mat/0403409), while its gaps are usually too narrow, and its spin splittings have had only one test against measurement (Sakano et al., arXiv:1205.3005)."}, "notes": ["The bands, and so the gap, were made self-consistent with spin–orbit coupling, with no atom moved.", "Coordinates of k are in the reciprocal axes of the conventional cell.", "The remaining notes are on the crystal's structure and ground state.", "With spin–orbit coupling a gap in r²SCAN is usually too narrow, so it needn't be nearer the real one than the gap without."], "values": {"r²SCAN_gap_without_the_coupling_eV": 2.84, "r²SCAN_gap_with_the_coupling_eV": 2.31, "valence_top_at": "near k = (0.5, 0.58, 0)", "conduction_bottom_at": "near k = (0.06, 0, 1)", "valence_spin_splitting_meV": 7, "conduction_spin_splitting_meV": 210, "conduction_spin_splitting_coefficient_α_eV_Å": 1.5}, "structure": {"cell": {"a": 5.504, "b": 5.509, "c": 12.66}, "sites": [["Li", "2a", 0, 0, 0], ["Bi", "2a", 0, 0, 0.3612], ["Bi", "2b", 0.5, 0, 0.5428], ["Bi", "2b", 0.5, 0, 0.8637], ["O", "8f", 0.2531, 0.2463, 0.4517], ["Br", "2a", 0, 0, 0.7105], ["Br", "2b", 0.5, 0, 0.2019]], "relaxed_in": "r²SCAN", "starting_structure": "a calculated one from the Materials Project"}, "ground_state": {"method": "r²SCAN", "program": "dft", "energy_above_hull_meV_per_atom": 0, "magnetic_order": "none"}, "notes_on_the_results": {"notes": ["Without the coupling, neither edge is a threefold level that lies clear of the other bands, so no split-off energy is given.", "Spins at the valence edge: the band's two branches lie 6.5 meV apart. The edge is a valley away from the k-points at which time reversal makes them meet, so it has no linear coefficient.", "Spins at the conduction edge: the band's two branches lie 209 meV apart. The edge lies 0.071 Å⁻¹ from the zone-boundary point k = (0, 0, 1), where time reversal makes them meet, and 52 meV lower than the band there. Near that point they part by 2αk, with a linear coefficient α of 1.49 eV Å along [1 0 0], 1.26 along [0 1 0], and next to nothing at right angles to both. The spins circle round the point at right angles to k, in Rashba's pattern. Their component along any one axis makes up at most 65% of their squared length, with each direction of k weighted by its splitting squared. But the spin–orbit field that splits the branches keeps less to one axis than the spins do, since they follow it more fully along some axes than along others. The field's share, which is the largest α² over the sum of α² along α's three principal axes, is 58%, and counts as the overall share. Rashba's pattern makes up 98% of the spins' squared length, with the same weights.", "The remaining notes are on the crystal's structure and ground state.", "Without spin–orbit coupling, a wide gap in r²SCAN of an oxide of Bi is typically within about 10% of the measured edge of absorption."]}, "run_times": {"this_property": ["r²SCAN+SOC single point with band energies (10 atoms, 48 k-points, with a search for the band edges over many further k-points): 18 s on 16 vCPUs (AMD EPYC)."]}}